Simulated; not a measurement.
{"formula": "CsAuI3", "space_group": "I4/mmm", "property": "relaxed structure and ground state", "method": {"name": "r²SCAN-L", "program": "VASP 6.6.1", "in_general": "The crystal is relaxed with density functional theory in VASP, a plane-wave PAW code, using r²SCAN-L, a meta-GGA functional that takes the density's Laplacian in place of the orbitals' kinetic energy, with spin. DFT starts from a learned potential's guess (PET-MAD or PET-OMat) where that lies near the starting structure, and from the starting structure too where the guess goes far. A few collinear magnetic orders are tried wherever a moment survives, and the relaxation keeps the starting symmetry unless such an order lowers it. All this is at 0 K, for perfectly ordered crystals, without zero-point energy, spin–orbit coupling, a Hubbard U or long-range dispersion forces. VASP gives the energies, forces and stresses, and our own optimiser moves the atoms and the cell, with the stress corrected for the finite cutoff. With moments it converges badly in VASP at these settings. In our tests on 16 small magnets a tenth of its runs failed, and only four crystals had a result after four or more hours on 16 CPUs. Four elements that it doesn't take here converged in it to energies that seem too low by over 0.1 eV per atom, and a compound could do the same.", "caveats": ["Spin–orbit coupling, which is left out, may narrow this gap. In our tests on 207 iodides, pooled over methods from PBE and r²SCAN to hybrids and G₀W₀, it took 0.2 eV off the gap in the median, and up to 0.5.", "In our tests this functional took one or more elements, which it isn't run on, to energies that seem too low by over 0.1 eV per atom. A compound could do the same."]}, "values": {"volume_Å3_per_atom": 42.8, "density_g_per_cm3": 5.51, "formation_energy_eV_per_atom": -0.808, "band_gap_eV": 0.64, "least_direct_gap_eV": 0.66, "magnetic_order": "none"}, "structure": {"cell": {"a": 8.366, "c": 12.231}, "sites": [["Cs", "4d", 0, 0.5, 0.25], ["Au", "2a", 0, 0, 0], ["Au", "2b", 0, 0, 0.5], ["I", "4e", 0, 0, 0.215], ["I", "8h", 0.2717, 0.2717, 0]], "relaxed_in": "r²SCAN-L", "starting_structure": "a measured one from the Crystallography Open Database", "before_relaxation": {"space_group": "I4/mmm", "cell": {"a": 8.284, "c": 12.092}, "sites": [["Cs", "4d", 0, 0.5, 0.25], ["Au", "2a", 0, 0, 0], ["Au", "2b", 0, 0, 0.5], ["I", "4e", 0, 0, 0.2139], ["I", "8h", 0.2742, 0.2742, 0]]}}, "measured": ["Measured at 297 K: a = 8.284 Å and c = 12.092 Å (Matsushita et al., Acta Crystallographica C, 1997; COD 2006239). The relaxed volume is 3.2% larger. In the measured cell, the relaxed fractional coordinates put every atom within 0.03 Å of its measured place."], "notes_on_the_results": {"notes": ["Relaxed CsAuI₃: space group I4/mmm, 10 atoms in the primitive cell, 42.80 Å³ per atom, 5.51 g/cm³", "Neighbours: Cs has 12 I (4 at 4.20 and 8 at 4.26 Å) [CsI₁₂ cuboctahedron]. Au1 has 6 I (2 at 2.63 and 4 at 3.21 Å, the nearest two 180° apart). Au2 has 6 I (4 at 2.70 and 2 at 3.49 Å) [AuI₄ square]. I1 has 2 Au at 2.63 and 3.49 Å (180° apart) and 4 Cs at 4.20 Å. I2 has 2 Au at 2.70 and 3.21 Å (180° apart) and 4 Cs at 4.26 Å.", "Formation energy: −0.808 eV per atom, from bcc Cs (space group Im-3m), fcc Au (space group Fm-3m) and solid I₂ (space group Cmce).", "Magnetism: no moments survive from a start with parallel spins.", "Band gap (r²SCAN-L): 0.64 eV, indirect, from a point near k = (0.43, 0, 0.05) to a point near k = (0.5, 0, 0.06). At their nearest, the two edges' k-points lie 0.05 Å⁻¹ apart. The least direct gap is 0.66 eV, at a point near k = (0.48, 0, 0.1). Spin–orbit coupling, which is left out, may narrow this gap. In our tests on 207 iodides, pooled over methods from PBE and r²SCAN to hybrids and G₀W₀, it took 0.2 eV off the gap in the median, and up to 0.5. Here k is in the reciprocal axes of the conventional cell."]}, "run_times": {"this_calculation": ["VASP, r²SCAN-L single point, 2 runs (10 atoms): 4.9 min (16 k-points, spin-polarised, light settings) and 7.9 min (4×4×4 k-mesh) on 4 vCPUs.", "The learned potential PET-OMat, finite-difference Hessian to precondition DFT's relaxation, 2 runs (10 atoms): 8 to 13 s each on 4 vCPUs.", "VASP, r²SCAN-L relaxation, 2 runs (10 atoms): 4.2 min (3×3×3 k-mesh, 4 steps) and 4.3 min (75 k-points, 3 steps) on 16 vCPUs (AMD EPYC).", "VASP, r²SCAN-L single point with band energies (10 atoms, 75 k-points, bands at 94 k-points): 7.6 min on 16 vCPUs (AMD EPYC).", "Together these used 5.2 vCPU-hours."]}}